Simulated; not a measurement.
{"formula": "MgSi0.375Ge0.625N2", "space_group": "Pna2_1", "property": "random alloy", "of": {"alloy": "MgSi1-xGexN2", "x": 0.625}, "method": {"name": "r²SCAN on a special quasirandom cell of 128 atoms, at 0 K and without the entropy of mixing; the gap is HSE06's without spin–orbit coupling, self-consistent on one k-point, plus what a dense mesh adds in the end members, and with degenerate band edges averaged", "program": "The DFT code, and icet 4.0 for the arrangement", "known_error": "In our tests on crystals other than halides to which it gave 4 to 6 eV, HSE06 missed 14 measured band gaps by 0.4 eV on average, nearly always too narrow, and 28 edges of absorption by as much, either way; in 15 alloys, mostly of tetrahedral semiconductors, its bowing was 0.2 eV off on average."}, "notes": ["The distances are means over each shared site's 4 nearest atoms.", "The formation energy is relative to hcp Mg, diamond Si, diamond Ge and N₂ molecules.", "Coordinates of k are in the reciprocal axes of the conventional cell."], "caution": "Some of these results are doubtful; see the notes after them.", "structure": {"cell": {"a": 5.412, "b": 6.548, "c": 5.101}, "sites": [["Mg", "4a", 0.0849, 0.1232, 0], [{"Si": 0.375, "Ge": 0.625}, "4a", 0.0723, 0.6258, 0.0093], ["N", "4a", 0.0555, 0.6024, 0.3642], ["N", "4a", 0.1038, 0.1483, 0.4121]], "relaxed_in": "r²SCAN", "starting_structure": "one between the relaxed MgSiN2 and MgGeN2, both begun in the structure of MgSiN2, which is a calculated one from the Materials Project"}, "values": {"band_gap_eV": 4.75, "band_gap_with_spin_orbit_eV": 4.75, "gap_type": null, "valence_top_at": "zone-boundary point k = (0, 0.5, 0.5)", "conduction_bottom_at": "Γ", "least_direct_gap_eV": 4.76, "bowing_at_this_x_eV": 0.33, "end_members_gaps_in_this_structure_eV": {"MgSiN2": 5.53, "MgGeN2": 4.14}, "mixing_energy_meV_per_atom": 6.5, "interaction_parameter_eV_per_shared_site": 0.111, "formation_energy_eV_per_atom": -0.966, "density_g_per_cm3": 3.98, "volume_Å3_per_atom": 11.3, "volume_above_vegards_law_percent": 0.0, "mean_nearest_neighbour_distances_Å": {"Si–N": 1.76, "Ge–N": 1.86}}, "ground_state": {"method": "r²SCAN", "program": "dft", "energy_above_hull_meV_per_atom": 6}, "notes_on_the_results": {"notes": ["The direct and indirect gaps are too close to tell which is the smaller.", "The bowing is of the gap from zone-boundary point k = (0, 0.5, 0.5) to Γ, which is 5.53 eV in MgSiN2 and 4.41 in MgGeN2.", "The structure is the supercell's average, in MgSiN2's symmetry, and the atoms lie up to 0.13 Å from its sites. A learned potential took the relaxation's first steps, and DFT finished it."]}, "run_times": {"this_property": ["r²SCAN single point, 2 runs (16 atoms): 9 s (72 k-points, spin-polarised) and 10 s (240 k-points) on 4 vCPUs (AMD EPYC).", "r²SCAN relaxation (16 atoms, 72 k-points, 5 steps): 9 s on 4 vCPUs (AMD EPYC).", "r²SCAN single point with band energies (16 atoms, 72 k-points, bands at 93 k-points): 6 s on 16 vCPUs (AMD EPYC).", "r²SCAN single point with band energies (16 atoms, 72 k-points, bands at 15 k-points): 9 s on 4 vCPUs (AMD EPYC).", "The learned potential PET-MAD, first guess at the structure, which DFT may not use (16 atoms): 10 s on 4 vCPUs (Intel Xeon).", "r²SCAN single point, 4 runs (16 atoms): from 16 s (64 k-points) to 29 s (48 k-points, spin-polarised) on 4 vCPUs, summing to 91 s.", "r²SCAN relaxation (16 atoms, 48 k-points, 5 steps): 17 s on 4 vCPUs (Intel Xeon).", "r²SCAN relaxation (128 atoms, 2×2×2 k-mesh, 4 steps): 37 s on 16 vCPUs (AMD EPYC).", "r²SCAN single point with band energies, 4 runs (16 atoms): from 7 s (8 k-points, bands at 2 k-points) to 38 s (54 k-points, bands at 63 k-points) on 4 vCPUs (Intel Xeon), summing to 67 s.", "r²SCAN single point with band energies (128 atoms, 1 k-point, bands at 2 k-points): 29 s on 16 vCPUs (Intel Xeon).", "The learned potential PET-MAD, relaxations of the shaken end members, with the choice of their supercell (128 atoms): 37 s on 4 vCPUs (Intel Xeon).", "HSE06 single point with band energies, 4 runs (16 atoms, bands at 2 k-points): from 19 s (36 k-points) to 41 s (8 k-points) on 16 vCPUs (Intel Xeon), summing to 1.8 min.", "icet and the learned potential PET-MAD, search for a special quasirandom structure, and its relaxation to start DFT from (128 atoms): 49 s on 4 vCPUs (Intel Xeon).", "r²SCAN+SOC single point with band energies, 2 runs (16 atoms, 8 k-points, bands at 2 k-points): 15 to 21 s each on 4 vCPUs (Intel Xeon).", "HSE06 single point with unfolded bands (128 atoms, 1 k-point, bands at 2 k-points): 15 min on 16 vCPUs (Intel Xeon).", "Together these used 5.2 vCPU-hours.", "Its runs, timed or not, include those on its pure end members."]}}